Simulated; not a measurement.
{"formula": "Sr2ZnIn", "space_group": "Fm-3m", "property": "relaxed structure and formation energy", "method": {"name": "r²SCAN", "program": "dft", "known_error": "On alloys and other crystals with few anions or none in our tests, it missed measured formation enthalpies by 0.05 eV per atom and volumes by 1.5% on average. Its competing phases and elements may have used any of our builds. Put on one zero, their energies agreed within 0.13 meV per atom in nine of ten, but about one magnetic run in fifty ended in another state."}, "notes": ["A learned potential took the relaxation's first steps, and DFT finished it. No distortion of lower symmetry was looked for, except any that an order of spins or orbitals brings, so the crystal may be unstable against one.", "The hull is built from a list of measured and predicted phases of these elements, in the same method. Most of those were relaxed by a learned potential and then loosely by DFT, which in a few left the potential's cell as it was.", "The states at the Fermi level are averaged over about 0.1 eV.", "The formation energy is relative to fcc Sr (ferromagnetic in r²SCAN, unlike the real metal; the moments lower that metal by about 8 meV per Sr atom), hcp Zn and tetragonal In.", "Our list of phases has no other structure of this formula, so none was compared.", "The relaxed crystal is itself among the listed phases, one from the Materials Project."], "structure": {"cell": {"a": 7.975}, "sites": [["Sr", "8c", 0.25, 0.25, 0.25], ["Zn", "4a", 0, 0, 0], ["In", "4b", 0.5, 0.5, 0.5]], "relaxed_in": "r²SCAN", "before_relaxation": {"source": "a calculated one from the Alexandria database", "space_group": "Fm-3m", "cell": {"a": 8.023}, "sites": [["Sr", "8c", 0.25, 0.25, 0.25], ["Zn", "4a", 0, 0, 0], ["In", "4b", 0.5, 0.5, 0.5]]}}, "values": {"formation_energy_eV_per_atom": -0.355, "energy_above_hull_meV_per_atom": 40, "cohesive_energy_eV_per_atom": 2.22, "band_gap_eV": 0.0, "states_at_fermi_level_per_eV_per_atom": 0.75, "unenhanced_sommerfeld_coefficient_mJ_per_K2_per_mol_of_atoms": 1.76, "density_g_per_cm3": 4.66, "volume_Å3_per_atom": 31.69, "magnetic_order": "none", "dimensions_of_bonding": 3, "is_polar": false, "nearest_neighbours_Å": {"Sr–In": 3.45, "Sr–Zn": 3.45}, "neighbours": {"Sr": "4 Zn at 3.45 Å, 4 In at 3.45 Å and 6 Sr at 3.99 Å", "Zn": "8 Sr at 3.45 Å [cube]", "In": "8 Sr at 3.45 Å [cube]"}, "shortest_distances_of_other_pairs_Å": {"Zn–In": 3.99}, "lowest_mixture_of_other_formulas": [{"formula": "Sr3In2", "space_group": "C2/c", "share_of_atoms": 0.625, "formation_energy_eV_per_atom": -0.484, "structure_is_by_analogy": true}, {"formula": "SrZn2", "space_group": "Imma", "share_of_atoms": 0.375, "formation_energy_eV_per_atom": -0.246, "structure_is_from": "the Materials Project"}], "energy_above_that_mixture_meV_per_atom": 40}, "notes_on_the_results": {"notes": ["No lower state came from starting with parallel or opposed spins. The first, coarse run had moments, which died in the relaxation."]}, "run_times": {"relaxation_and_ground_state": ["The learned potential PET-MAD, first guess at the structure, which DFT may not use (4 atoms): 9 s on 4 vCPUs (AMD EPYC).", "r²SCAN single point, 8 runs: from 4 s (4 atoms, 7×7×7 k-mesh, light settings) to 15 s (8 atoms, 256 k-points, spin-polarised, light settings) on 4 vCPUs (AMD EPYC), summing to 61 s.", "r²SCAN relaxation, 3 runs (4 atoms, 4 steps): from 10 s (7×7×7 k-mesh, spin-polarised) to 13 s (12×12×12 k-mesh) on 4 vCPUs (AMD EPYC), summing to 35 s.", "r²SCAN single point with band energies (4 atoms, 7×7×7 k-mesh, bands at 72 k-points): 9 s on 4 vCPUs (AMD EPYC).", "Together these used 7.6 vCPU-minutes."]}}